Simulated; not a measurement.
{"formula": "Sc4RhCu2Ag", "space_group": "R-3m", "property": "orbital make-up of the electronic states", "method": {"name": "r²SCAN, with Löwdin's projections of the states", "program": "our DFT code", "known_error": "In our tests on 61 crystals, our DFT code and VASP agreed within 0.05 eV on a centre and 1 point on a share nine times in ten, but another choice of orbitals often changes a share by 10 to 60% of itself, and typically moves a centre by 0.1 eV, or by 0.3 for an early metal's d and 0.7 for a metal's p."}, "notes": ["Our DFT code projects the states on free atoms' orbitals, made orthogonal by Löwdin's method, and our own script averages over energy, so counts and shares are approximate.", "A shell's centre is the mean energy of the middle 80% of its filled states, over all its element's atoms, and its marks are the means around their 10% and 90% points. Its count includes its share of the bonds, so a formally empty shell has one too.", "Energies are from the Fermi level, and states are counted down to −12 eV, or −17 for Sc 3d. A shell may have gaps between its marks, so its centre is a mean and needn't be a level. Weight in a distant band can pull a mark far out, and the centre too.", "Densities of states are of both spins, and are converged to about 5%, except beside narrow peaks and in dips. Those at the Fermi level are averaged over about 0.1 eV, so beside a steep edge they take in its tail.", "The rest of the states lies in shells that aren't named, such as most elements' outer s, or in no orbital, as between the atoms. Most metals' empty p shells aren't projected on, so their neighbours' counts and shares take in part of that weight.", "The d shell of Sc is wide enough to take in part of the neighbours' states, so its weight in the filled states and at the Fermi level can be too high."], "structure": {"cell": {"a": 4.637, "c": 22.724}, "sites": [["Sc", "6c", 0, 0, 0.1201], ["Sc", "6c", 0, 0, 0.3711], ["Rh", "3a", 0, 0, 0], ["Cu", "6c", 0, 0, 0.2491], ["Ag", "3b", 0, 0, 0.5]], "relaxed_in": "r²SCAN", "starting_structure": "a calculated one from the Alexandria database"}, "values": {"filled_shells": {"Sc 3d": {"electrons_per_atom": 1.9, "centre_eV": -2.03, "lower_mark_eV": -4.4, "upper_mark_eV": -0.3}, "Rh 4d": {"electrons_per_atom": 8.4, "centre_eV": -2.87, "lower_mark_eV": -3.8, "upper_mark_eV": -1.9}, "Cu 3d": {"electrons_per_atom": 9.7, "centre_eV": -3.29, "lower_mark_eV": -3.7, "upper_mark_eV": -2.6}, "Ag 4d": {"electrons_per_atom": 9.7, "centre_eV": -5.61, "lower_mark_eV": -5.8, "upper_mark_eV": -4.9}}, "states_at_the_fermi_level_per_eV_per_atom": 0.71, "mean_states_per_eV_per_atom_in_ranges_from_the_fermi_level": {"−1.5 to 0 eV": 0.52, "−0.3 to 0 eV": 0.61, "0 to 0.3 eV": 0.68, "0 to 1.5 eV": 0.94}, "shares_at_the_fermi_level_percent": {"Sc 3d": 58, "Cu 3d": 5, "Rh 4d": 5, "Ag 4d": 1, "the rest": 31}, "states_at_the_fermi_level_per_eV_per_atom_of_its_element": {"Sc 3d": 0.82, "Rh 4d": 0.27, "Cu 3d": 0.14, "Ag 4d": 0.073}}, "ground_state": {"method": "r²SCAN", "program": "our DFT code", "energy_above_hull_meV_per_atom": 14, "magnetic_order": "none"}, "notes_on_the_results": {"notes": ["Within 1.5 eV of the Fermi level the density of states, per eV and atom and averaged over about 0.1 eV, is highest (1.58) at the upper end of that range. Within 1.5 eV of the Fermi level it is lowest (0.34) at −1.25 eV."]}, "run_times": {"this_property": ["Our DFT code, r²SCAN single point with density of states (8 atoms, 9×9×9 k-mesh, 17×17×17 k-mesh for the density of states): 27 s on 16 vCPUs (AMD EPYC)."]}}